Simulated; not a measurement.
{"formula": "Mg2InSbO6", "space_group": "R3", "property": "band gap", "method": {"name": "HSE06, without phonons or spin–orbit coupling, but for the values that name the coupling", "program": "dft"}, "notes": ["HSE06's band edges were sought on its k-mesh, at points where the ground state's bands lie at or near their edges, and where its own levels pointed to a narrower gap. So a place that symmetry doesn't fix is usually taken from those bands, and is only rough.", "The change that spin–orbit coupling makes to the gap is from HSE06 made self-consistent with it.", "Coordinates of k are in the reciprocal axes of the conventional cell."], "structure": {"cell": {"a": 5.248, "c": 14.098}, "sites": [["Mg", "3a", 0, 0, 0], ["Mg", "3a", 0, 0, 0.4945], ["In", "3a", 0, 0, 0.2109], ["Sb", "3a", 0, 0, 0.7011], ["O", "9b", 0.0105, 0.7154, 0.6064], ["O", "9b", 0.0281, 0.345, 0.7673]], "relaxed_in": "r²SCAN", "starting_structure": "a calculated one, made by putting other elements into a structure from the Materials Project or the Crystallography Open Database and relaxing it with the learned potential PET-OMat"}, "values": {"band_gap_eV": 4.07, "gap_type": "indirect", "valence_top_at": "near k = (0, 0, 0.54)", "conduction_bottom_at": "Γ", "least_direct_gap_eV": 4.18, "least_direct_gap_at": "Γ", "band_gap_with_spin_orbit_eV": 4.07, "least_direct_gap_with_spin_orbit_eV": 4.17}, "ground_state": {"method": "r²SCAN", "program": "dft", "energy_above_hull_meV_per_atom": 0, "band_gap_eV": 3.08, "band_gap_with_spin_orbit_eV": 3.08, "magnetic_order": "none"}, "notes_on_the_results": {"notes": ["At their nearest, the two edges' k-points lie 0.24 Å⁻¹ apart."], "on_the_method": {"known_error": "In our tests on crystals other than halides to which it gave 4 to 6 eV, HSE06 missed 14 measured band gaps by 0.4 eV on average, nearly always too narrow, and 28 edges of absorption by as much, either way."}}, "run_times": {"this_property": ["HSE06 single point with band energies, 2 runs (10 atoms): 14 s (50 k-points, bands at 1 k-point) and 26 s (4×4×4 k-mesh, bands at 2 k-points) on 16 vCPUs (AMD EPYC).", "HSE06+SOC single point with band energies (10 atoms, 50 k-points, bands at 1 k-point): 86 s on 16 vCPUs (AMD EPYC).", "Together these used 34 vCPU-minutes."]}}